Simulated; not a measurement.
{"formula": "WSeS", "space_group": "P-3m1", "property": "point defect", "of": {"defect": "S vacancy"}, "method": {"name": "HSE06 supercell at one k-point, with the atoms held where r²SCAN+rVV10 left them after a search in PBEsol, and corrected for its size", "program": "VASP 6.6.1, with our DFT code for the band gap and the permittivities, and pydefect 0.10.1 for the correction", "known_error": "Seven anion vacancies' levels were 0.5 eV from measured ones on average."}, "notes": ["Charges from +2 to −2 were calculated, in a supercell of 54 atoms whose images lie 9.7 Å apart. There, at one mean-value k-point, away from Γ, VASP relaxed nine defect structures with PBEsol, and then, with r²SCAN+rVV10, the best at each charge that the defect held. A relaxation stops, often at its first step in the second functional, once it is predicted to gain under 4 meV more in the first or 8 meV in the second, and that gain is counted. One that runs out of steps may have up to 50 meV left. The size correction (after Kumagai and Oba) uses a static permittivity of 5.9 to 14.1 by axis."], "caution": "The crystal's structure or ground state is in some doubt; see the notes after the results.", "structure": {"cell": {"a": 3.234, "c": 12.83}, "sites": [["W", "2d", "1/3", "2/3", 0.2402], ["Se", "2d", "1/3", "2/3", 0.6274], ["S", "2d", "1/3", "2/3", 0.879]], "relaxed_in": "r²SCAN+rVV10", "starting_structure": "a calculated one from the Materials Project"}, "values": {"host_band_gap_eV": 1.39, "stable_charges": [0, -1], "transition_levels": [{"charges": "0/-1", "above_valence_band_eV": 1.25, "below_conduction_band_eV": 0.14}]}, "ground_state": {"method": "r²SCAN+rVV10", "program": "our DFT code", "energy_above_hull_meV_per_atom": 11, "magnetic_order": "none"}, "notes_on_the_results": {"notes": ["VASP then ran HSE06 on three of the defect's structures and on the perfect cell, with the atoms held. Those are the states that were stable in r²SCAN or might become so, and the hybrid hasn't tested any other charge. The valence-band top is the perfect cell's highest level, moved by r²SCAN's step from its k-point to the true top, and the gap of 1.4 eV is HSE06's by our DFT code. These values leave out spin–orbit coupling, which narrows the ground state's gap by 0.05 eV.", "As the Fermi level rises through the gap, the defect's charge goes from 0 to −1. (0/−1) lies 1.25 eV above the valence-band top and 0.14 eV below the conduction-band bottom. No positive state was found to be stable in the gap.", "Counting from the valence-band top, the study from r²SCAN+rVV10's energies, in the same gap, has (0/−1) at 1.17 eV.", "At a charge of 0, its 3 nearest W (at first 2.41 Å away) move about 0.05 Å inwards. At a charge of −1, with one unpaired electron and 79% of the atoms' spin on two W, its 3 nearest W (at first 2.41 Å away) move about 0.05 Å inwards.", "The remaining notes are on the crystal's structure and ground state.", "Only estimates put some other structures of this formula higher, so one may still be lower. They rest on stored DFT results in VASP's r²SCAN+rVV10, shifted by a fit to the scale of our DFT code's r²SCAN+rVV10. Only the shift depends on structures that a learned potential relaxed.", "At its size, the gap in r²SCAN+rVV10 is typically 20 to 40% too narrow, by our tests, and can be under half the real one."]}, "run_times": {"this_property": ["Our DFT code, r²SCAN single point, 2 runs (6 atoms): 6 s (98 k-points) and 8 s (432 k-points) on 4 vCPUs (AMD EPYC).", "Our DFT code, r²SCAN single point with band energies, 4 runs (6 atoms): from 5 s (225 k-points, bands at 4 k-points) to 11 s (98 k-points, bands at 96 k-points) on 4 vCPUs (AMD EPYC), summing to 30 s.", "Our DFT code, HSE06 single point with band energies (6 atoms, 225 k-points, bands at 4 k-points): 71 s on 16 vCPUs (Intel Xeon).", "Our DFT code, r²SCAN DFPT Γ-point phonons, permittivity and Born charges with their ground state (6 atoms, 225 k-points, further k-points of its own for the field's response): 32 s on 4 vCPUs (AMD EPYC 9R45).", "pydefect, finite-size charge corrections, 11 runs: 2 s each on 4 vCPUs, summing to 22 s.", "Its runs, timed or not, include those on the perfect crystal, and the semilocal search for the defect's structures."]}}